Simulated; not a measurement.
{"formula": "Au2ZrIn", "space_group": "Fm-3m", "property": "surface energy and work function", "of": {"face": "(1 1 1)", "termination": "half a plane of In, with Au at 0.98 Å beneath it as cut"}, "method": {"name": "r²SCAN on a slab", "program": "dft", "known_error": "In our r²SCAN tests, work functions were 0.2 eV too low on average and up to 0.7 (37 faces of 16 crystals), and five elements' mean surface energies within 21% of measurement; compounds' are untested."}, "notes": ["The surface stress is rough: in our test on one face of a metal, it went from 0.8 to 1.9 N/m with the mesh and the thickness.", "The cut leaves half of one plane on each side, and a face that ends in a whole plane can have very different values.", "The cut breaks 20.2 Au–In (2.93 Å), 15.1 Au–Au (3.38 Å), 15.1 Zr–In (3.38 Å) and 10.1 Au–Zr (2.93 Å) bonds per nm², for the two new faces together.", "The slab is bare and stoichiometric. A learned potential (PET-OMat) chose its cut and starting positions, from which r²SCAN relaxed it. A reconstruction may have been missed, and no other thickness was tried.", "The values leave out spin–orbit coupling."], "caution": "Some of these results are doubtful; see the notes after them.", "structure": {"cell": {"a": 6.77}, "sites": [["Au", "8c", 0.25, 0.25, 0.25], ["Zr", "4a", 0, 0, 0], ["In", "4b", 0.5, 0.5, 0.5]], "relaxed_in": "r²SCAN", "starting_structure": "a measured one from the Crystallography Open Database", "slab": {"atoms": 32, "thickness_A": 15.6, "surface_cell": {"a": 4.79, "b": 8.29, "gamma": 90.0}}}, "values": {"surface_energy_J_per_m2": 0.99, "work_function_eV": 4.65, "tensile_surface_stress_averaged_over_directions_N_per_m": 2.1, "outer_atoms_move_out_from_slab_middle_A": {"In": -0.32}}, "ground_state": {"method": "r²SCAN", "program": "dft", "energy_above_hull_meV_per_atom": 29, "magnetic_order": "none"}, "notes_on_the_results": {"notes": ["Relaxing moves Au atoms by up to 1.6 Å, so the values are of a face that has rearranged, and may no longer end as it was cut.", "Another cut of this face gives 1.04 J/m², as the mean of its two sides."]}, "run_times": {"this_property": ["The learned potential PET-OMat, first guess at the structure, which DFT may not use (4 atoms): 9 s on 4 vCPUs (Intel Xeon).", "The learned potential PET-OMat, screening and relaxations of candidate slabs, 3 runs (at most 112 atoms): from 26 s (1 face) to 97 s (8 faces) on 16 vCPUs (AMD EPYC), summing to 3.2 min.", "r²SCAN relaxation in a fixed cell (28 atoms, 48 k-points, cell with vacuum, 5 steps): 4 s on one H100 GPU.", "r²SCAN single point, 2 runs: 84 s (8 atoms, 1,428 k-points) and 2.0 min (28 atoms, 96 k-points, cell with vacuum) on 16 vCPUs (Intel Xeon).", "r²SCAN single point (4 atoms, 2,688 k-points): 41 s on 4 vCPUs (AMD EPYC 9R45).", "r²SCAN relaxation in a fixed cell, 4 runs (cell with vacuum): from 16 s (16 atoms, 64 k-points, 4 steps) to 72 s (32 atoms, 40 k-points, 7 steps) on 16 vCPUs (AMD EPYC), summing to 3.0 min.", "r²SCAN single point, 5 runs: from 16 s (16 atoms, 144 k-points, cell with vacuum) to 80 s (40 atoms, 72 k-points, cell with vacuum) on 16 vCPUs (AMD EPYC), summing to 3.4 min.", "r²SCAN single point, 2 runs (4 atoms): 33 s (2,448 k-points) and 37 s (2,880 k-points) on 4 vCPUs (AMD EPYC).", "Together these used 3.6 vCPU-hours and 4 s of an H100.", "These runs were for 5 cuts of its faces together."]}}